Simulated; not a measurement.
{"formula": "Ba6SbB3S12", "space_group": "P2_1/c", "property": "the gap, split-off energies, and Rashba and valley splittings of an insulator", "method": {"name": "a study of the band edges with spin–orbit coupling, starting from the crystal as relaxed in r²SCAN+rVV10", "program": "dft", "settings": {"functional": "r2SCAN"}, "run_in": "r²SCAN with spin–orbit coupling", "as_run": ["The DFT code calculated the crystal again in r²SCAN with spin–orbit coupling, self-consistently and with no atom moved."], "in_general": "The DFT code finds the band edges self-consistently with spin–orbit coupling, on the ground state's structure. A Rashba or other linear coefficient is half the slope at which the spins' branches part, from where time reversal joins them. In r²SCAN, split-off energies lie typically 5% under the measurements in Carrier and Wei (arXiv:cond-mat/0403409). One giant Rashba splitting matches Sakano's photoemission (arXiv:1205.3005). The gaps are too narrow. The DFT code gives the levels and spins. Our own scripts take their differences and slopes, and take the crystal field out of a split-off energy by Hopfield's model."}, "notes": ["The DFT code calculated the crystal again in r²SCAN with spin–orbit coupling, self-consistently and with no atom moved.", "The crystal has an inversion, which with time reversal keeps every level twofold, so no band's spins are split."], "structure": {"cell": {"a": 12.895, "b": 21.103, "c": 8.396, "beta": 101.65}, "sites": [["Ba", "4e", 0.0121, 0.1588, 0.3728], ["Ba", "4e", 0.1091, 0.6316, 0.658], ["Ba", "4e", 0.2642, 0.0825, 0.0585], ["Ba", "4e", 0.2694, 0.0129, 0.5495], ["Ba", "4e", 0.3678, 0.6376, 0.4047], ["Ba", "4e", 0.485, 0.6669, 0.9702], ["Sb", "4e", 0.2607, 0.248, 0.2368], ["B", "4e", 0.0568, 0.0056, 0.7688], ["B", "4e", 0.2357, 0.7201, 0.0274], ["B", "4e", 0.471, 0.5315, 0.7335], ["S", "4e", 0.0784, 0.0194, 0.2382], ["S", "4e", 0.0922, 0.0849, 0.71], ["S", "4e", 0.1119, 0.2046, 0.0369], ["S", "4e", 0.1317, 0.7384, 0.3929], ["S", "4e", 0.1654, 0.5483, 0.3458], ["S", "4e", 0.2301, 0.6343, 0.0315], ["S", "4e", 0.2636, 0.1536, 0.4172], ["S", "4e", 0.3359, 0.5566, 0.7295], ["S", "4e", 0.3447, 0.7397, 0.6598], ["S", "4e", 0.4096, 0.2062, 0.1272], ["S", "4e", 0.4344, 0.4113, 0.315], ["S", "4e", 0.4939, 0.5493, 0.2042]], "relaxed_in": "r²SCAN+rVV10", "starting_structure": "a measured one from the Crystallography Open Database"}, "values": {"band_gap_with_spin–orbit_coupling_in_r²SCAN_in_eV": 2.83, "split-off_energy_of_the_valence_edge_in_r²SCAN_in_eV": null, "spin_splitting_at_the_valence_edge_in_r²SCAN_in_meV": 0, "linear_coefficient_of_the_valence_edge's_spin_splitting_in_r²SCAN_in_eV_Å": 0, "share_of_Rashba's_pattern_in_the_valence_edge's_spins_in_r²SCAN_in_%": 0, "share_of_the_valence_edge's_spins_on_one_axis_in_r²SCAN_in_%": null, "overall_share_of_the_valence_edge's_spins_on_one_axis_in_r²SCAN_in_%": null, "split-off_energy_of_the_conduction_edge_in_r²SCAN_in_eV": null, "spin_splitting_at_the_conduction_edge_in_r²SCAN_in_meV": 0, "linear_coefficient_of_the_conduction_edge's_spin_splitting_in_r²SCAN_in_eV_Å": 0, "share_of_Rashba's_pattern_in_the_conduction_edge's_spins_in_r²SCAN_in_%": 0, "share_of_the_conduction_edge's_spins_on_one_axis_in_r²SCAN_in_%": null, "overall_share_of_the_conduction_edge's_spins_on_one_axis_in_r²SCAN_in_%": null, "valley_splitting_of_the_valence_edge_in_r²SCAN_in_meV": 0}, "notes_on_the_results": {"notes": ["Band gap with the coupling: 2.83 eV, indirect, from a point near k = (0.25, 0, −0.38) to a point near k = (0.13, 0, −0.13), against 2.83 eV without it. At the conduction edge's k-point the direct gap is only 11 meV wider. Here k is in the reciprocal axes of the conventional cell.", "Without the coupling, neither edge is a threefold level that lies clear of the other bands, so no split-off energy is given."]}, "run_times": {"this_calculation": ["r²SCAN single point, 2 runs (88 atoms): 33 s (6 k-points) and 58 s (24 k-points) on 16 vCPUs.", "r²SCAN single point with band energies, 3 runs (88 atoms, 6 k-points): from 72 s (bands at 35 k-points) to 2.3 min (bands at 43 k-points) on 16 vCPUs, summing to 5.1 min.", "r²SCAN+SOC single point with band energies (88 atoms, 6 k-points, with a search for the band edges over many further k-points): 6.0 min on 16 vCPUs (Intel Xeon).", "Together these used 3.4 vCPU-hours."]}}